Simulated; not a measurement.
{"formula": "CaLaMg2Co", "space_group": "P4/mmm", "property": "electric field gradients and quadrupole couplings", "method": {"name": "r²SCAN", "program": "dft", "known_error": "In our tests on 74 crystals, none a known magnet or with a U, 83 quadrupole couplings lay typically 10% from the measured ones, but small ones can be far off, and in four salts with nearly degenerate d orbitals Fe's Mössbauer splittings were mostly 1.6 to 3 times too large."}, "notes": ["The gradients are for atoms at rest. Vzz is the tensor's principal value of largest size. A coupling is the size of eQVzz/h, for the isotope's tabulated quadrupole moment Q (Stone, IAEA, INDC(NDS)-0833, 2021).", "The gradients are those of the magnetic state, whose order, uneven filling of the orbitals or slight distortion can give a site a gradient or an asymmetry that the structure's symmetry forbids. Where it makes a site's atoms differ, the largest is given. An NQR line leaves out the hyperfine field of that order, which would split it.", "The remaining notes are on the crystal's structure and ground state.", "r²SCAN puts the magnetic metals Cr, Fe and Co too low in energy beside many of their compounds, so one that has been made can seem unstable, most of all where that element is among its competing phases.", "r²SCAN can give a metal moments that are too large, or that the real one lacks, and can choose the wrong order."], "caution": "Some of these results are doubtful; see the notes after them.", "values": {"sites": {"Ca": {"Vzz_1e21_V_per_m2": 0.56, "asymmetry": 0.0, "isotope": "43Ca", "quadrupole_coupling_size_MHz": 0.557, "highest_NQR_line_MHz": 0.119}, "La": {"Vzz_1e21_V_per_m2": 8.48, "asymmetry": 0.0, "isotope": "139La", "quadrupole_coupling_size_MHz": 42.3, "highest_NQR_line_MHz": 9.06}, "Mg": {"Vzz_1e21_V_per_m2": -2.85, "asymmetry": 0.21, "isotope": "25Mg", "quadrupole_coupling_size_MHz": 13.7, "highest_NQR_line_MHz": 4.07}, "Co": {"Vzz_1e21_V_per_m2": 4.9, "asymmetry": 0.0, "Vzz_axis": "along c (towards a neighbouring La)", "isotope": "59Co", "quadrupole_coupling_size_MHz": 49.7, "highest_NQR_line_MHz": 10.7}}}, "structure": {"cell": {"a": 5.244, "c": 4.963}, "sites": [["Ca", "1a", 0, 0, 0], ["La", "1c", 0.5, 0.5, 0], ["Mg", "2e", 0, 0.5, 0.5], ["Co", "1d", 0.5, 0.5, 0.5]], "relaxed_in": "r²SCAN", "starting_structure": "a calculated one from the Alexandria database"}, "ground_state": {"method": "r²SCAN", "program": "dft", "energy_above_hull_meV_per_atom": 122, "magnetic_order": "antiferromagnetic"}, "notes_on_the_results": {"notes": ["By Löwdin's projections, Co's d orbitals hold 8.08 electrons, and dxy + dx²−y² − (dxz + dyz)/2 − dz² is −0.09, with z along the axis of Vzz. These counts move charge from anions to cations, so they compare only between sites with like neighbours, and to about 0.03 electron. A positive imbalance makes Vzz more positive, but uneven p orbitals, which aren't counted, often outweigh it.", "At Ca, La and Mg, a coarser mesh of k-points may change the gradient by up to a quarter, or by 0.04 × 10²¹ V/m² where it is small."]}, "run_times": {"this_property": ["r²SCAN single point with electric field gradients, 2 runs (10 atoms, spin-polarised): 54 s (9×9×9 k-mesh) and 75 s (1,536 k-points) on 16 vCPUs (Intel Xeon).", "r²SCAN single point (10 atoms, 7×7×7 k-mesh, spin-polarised): 29 s on 16 vCPUs (Intel Xeon).", "Together these used 42 vCPU-minutes."]}}